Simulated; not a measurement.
{"formula": "Zn2MnF6", "space_group": "R3", "property": "refractive index and optical absorption", "method": {"name": "r²SCAN+U by independent particles, moved to HSE06's gap, without excitons, local fields, phonons or spin–orbit coupling", "program": "dft", "known_error": "We have no test on magnets, and in our tests on 54 other crystals with direct gaps over 1.2 eV, it missed the refractive index measured below the gap by 3% on average."}, "notes": ["In a magnet one shift for all transitions is crude, and those within an ion's own shell, which colour many such crystals, are missing.", "The onsets share the error of HSE06's gap. We have no test on such salts of divalent manganese, and in our tests on ten ionic halides without moments, to which it gave 4 to 6 eV, HSE06 was 1.1 to 2.6 eV narrower than the measured band gap.", "The remaining notes are on the crystal's structure and ground state.", "In our tests on five chlorides and bromides, the gap in r²SCAN with a U was up to 1.5 eV too narrow. We have tested no fluoride, whose gap may be several eV too narrow.", "r²SCAN+U can choose the wrong magnetic order, or give one to a crystal that really has none."], "caution": "The crystal's structure or ground state is in some doubt; see the notes after the results.", "values": {"refractive_index_at_long_wavelengths": 1.49, "electronic_permittivity": 2.21, "refractive_index_at_589_nm": 1.5, "refractive_index_at_589_nm_by_polarisation": {"across c": 1.5, "along c": 1.49}, "birefringence_at_long_wavelengths": 0.008, "birefringence_at_589_nm": 0.008, "abbe_number": 70, "onset_of_direct_absorption_at_1_per_μm_eV": 5.67, "onset_above_band_gap_eV": 1.58, "onset_of_direct_absorption_at_10_per_μm_eV": 7.71, "direct_absorption_at_589_nm_per_μm": 0, "efficiency_of_an_ideal_solar_cell_0.5_μm_thick_by_direct_absorption_percent": 0.0}, "structure": {"cell": {"a": 5.349, "c": 14.078}, "sites": [["Zn", "3a", 0, 0, 0], ["Zn", "3a", 0, 0, 0.2011], ["Mn", "3a", 0, 0, 0.5043], ["F", "9b", 0.0091, 0.3403, 0.5936], ["F", "9b", 0.0344, 0.6314, 0.7667]], "relaxed_in": "r²SCAN+U (U = 1.7 eV on Mn)", "starting_structure": "a calculated one from the Alexandria database"}, "ground_state": {"method": "r²SCAN+U", "program": "dft", "energy_above_hull_meV_per_atom": 69, "magnetic_order": "ferromagnetic", "kind_of_order_is_decided_in_this_method": false}, "notes_on_the_results": {"notes": ["Every transition is moved up by 1.27 eV, which makes the least direct gap 4.08 eV, as in HSE06. That is also its band gap.", "The transition across r²SCAN+U's least direct gap, at Γ, is forbidden or nearly so: its Kane energy 2|p|²/m is under 0.01 eV. The first transition at that point whose mean Kane energy is 1 eV or more lies 2.93 eV higher.", "Direct absorption that is under 1 per μm, but can still matter in a thick piece, begins at the least direct gap of 4.08 eV.", "Some polarisation reaches 1 per μm at 5.58 eV, and at 5.76 eV all of them do, a spread of 0.18 eV. By axis, it is first reached at 5.58 eV across c and 5.76 eV along c.", "Up to 11 eV, the mean ε₂, smoothed, has a peak of 1.6 at 10.3 eV.", "The remaining notes are on the crystal's structure and ground state.", "The magnetic order is undecided, since the lowest states are too close to rank with confidence.", "The gap depends on the order: in r²SCAN+U and on the same k-points, another state, with opposed spins and no net moment, has a gap that is 0.17 eV wider."]}, "run_times": {"this_property": ["HSE06 single point with band energies (9 atoms, 4×4×4 k-mesh, bands at 1 k-point, spin-polarised): 48 s on 16 vCPUs (AMD EPYC).", "r²SCAN+U single point with independent-particle optics, 2 runs (9 atoms, 400 k-points, spin-polarised): 82 s (1 k-point for the optics, 20 empty bands) and 9.6 min (32 empty bands) on 4 vCPUs (AMD EPYC).", "Together these used 56 vCPU-minutes."]}}